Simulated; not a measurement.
{"formula": "NaPr(SeO4)2", "space_group": "P-1", "property": "point defect", "of": {"defect": "Na vacancy"}, "method": {"name": "r²SCAN supercell at one k-point, searched from several starting structures in PBEsol, corrected for its size, and set against HSE06's band edges", "program": "VASP 6.6.1, with our DFT code for the band edges and the permittivity, and pydefect 0.10.1 for the correction", "known_error": "This sort of defect wasn't checked systematically, but donors' levels deeper than 0.1 eV were 0.4 eV from measured ones on average, and anion vacancies' 0.6 eV, and localised holes were up to 0.8 eV too deep; formation energies were 0.5 eV off for Schottky and Frenkel pairs, nearly all in halides, and a like calculation of neutral oxygen vacancies was 0.8 eV off."}, "notes": ["Charges from +1 to −1 were calculated, in a supercell of 72 atoms whose images lie 9.7 Å apart. There, at one mean-value k-point, away from Γ, VASP relaxed eight defect structures with PBEsol, and then, with r²SCAN, the best at each charge that the defect held. A relaxation stops, often at its first step in the second functional, once it is predicted to gain under 4 meV more in the first or 8 meV in the second, and that gain is counted. One that runs out of steps may have up to 50 meV left. The size correction (after Kumagai and Oba) uses a static permittivity of 6.9 to 9.5 by axis.", "Aligned by the mean electrostatic potential, HSE06's valence-band top lies 0.84 eV below r²SCAN's, and its conduction-band bottom 0.49 eV above r²SCAN's, whose gap is 4.45 eV with the supercell's settings. The 4f electrons of Pr are held in the core, so any band edge, level or trapping that they would bring is left out. Unless it is said below, a deep level stays put while those edges move, so its depth changes by that edge's shift.", "A real Pr ion may take a hole itself, and turn tetravalent, so a state or level that has holes on other atoms may not be real.", "The remaining notes are on the crystal's structure and ground state.", "Pr is calculated as trivalent, with its 4f electrons held in the core, so their moment and levels are left out. Its PAW file is pslibrary's, regenerated with an added f projector that was set by agreement with VASP.", "Pr's filled 4f level can really lie above the anions' bands, and narrow the gap greatly.", "The gap in r²SCAN is usually too narrow, unless a real 4f level lies inside it."], "caution": "Some of these results are doubtful; see the notes after them.", "structure": {"cell": {"a": 6.611, "b": 7.158, "c": 7.382, "alpha": 80.85, "beta": 82.91, "gamma": 89.58}, "sites": [["Na", "2i", 0.0723, 0.1915, 0.2171], ["Pr", "2i", 0.3566, 0.694, 0.3009], ["Se", "2i", 0.1339, 0.3146, 0.7162], ["Se", "2i", 0.4274, 0.7856, 0.7883], ["O", "2i", 0.0058, 0.8534, 0.3381], ["O", "2i", 0.0327, 0.5161, 0.2613], ["O", "2i", 0.2575, 0.2443, 0.8932], ["O", "2i", 0.2725, 0.7972, 0.9784], ["O", "2i", 0.2859, 0.7865, 0.6201], ["O", "2i", 0.3213, 0.3871, 0.5481], ["O", "2i", 0.4096, 0.0356, 0.2593], ["O", "2i", 0.4358, 0.4052, 0.1812]], "relaxed_in": "r²SCAN", "starting_structure": "a calculated one from the Materials Project"}, "values": {"host_band_gap_eV": 5.78, "stable_charges": [0, -1], "further_charges_may_be_stable": true, "transition_levels": [{"charges": "0/-1", "above_valence_band_eV": 1.48, "below_conduction_band_eV": 4.3, "kind": "hole localised at the defect"}], "formation_energy_with_fermi_level_at_valence_band_top_eV": {"0": 2.06, "-1": 3.54}, "formation_energy_with_fermi_level_in_mid_gap_eV": 0.65, "growth_for_these_energies": {"chemical_potentials_from_elements_at_0_K_eV": {"Na": -3.65}, "in_equilibrium_with": ["solid Na₂SeO₄ from the Materials Project", "solid Pr₂(SeO₃)₃ from the Materials Project", "solid SeO₂ from the Materials Project"]}, "opposite_growth": {"chemical_potentials_from_elements_at_0_K_eV": {"Na": -3.23}, "in_equilibrium_with": ["solid Na₂SeO₄ from the Materials Project", "solid Pr₂(SeO₃)₃ from the Materials Project", "solid Pr₂O₂(SeO₄) (structure by analogy)"], "adds_to_formation_energy_eV": 0.43}, "unpaired_electrons": {"0": 1, "-1": 0}, "capture_of_a_carrier": {"charge_before": 0, "captures": "electron", "zero_phonon_line_eV": 4.3, "relaxation_energy_eV": 1.38, "mean_phonon_energy_meV": 59, "huang_rhys_factor": 23.3, "classical_barrier_to_nonradiative_capture_eV": 1.55, "emission_peak_if_radiative_eV": 2.92, "emission_width_at_300_K_eV": 0.74}}, "ground_state": {"method": "r²SCAN", "program": "our DFT code", "energy_above_hull_meV_per_atom": 0, "magnetic_order_without_4f_moments": "none"}, "notes_on_the_results": {"notes": ["At the level (0/−1) the hole is localised on a single O (one with 1 Pr and 1 Se neighbours). Its energy is taken from the orbital that it empties, in the distorted cell with that orbital filled, since r²SCAN would spread it out, and moves with the valence-band top from r²SCAN to HSE06. It isn't known whether the defect can turn positive, since no starting structure put a second hole into the first one's distortion.", "At a charge of −1, its 7 nearest O (at first 2.41 to 2.84 Å away) move about 0.1 Å outwards. At a charge of 0 the defect has the localised hole. 72% of its orbital is on one O, with 18% on another O nearby. The first O's bond to Se, of 1.64 Å, lengthens by 0.08 Å, and its bond to Pr, of 2.45 Å, lengthens by 0.33 Å. The O moves 0.27 Å relative to those neighbours.", "By these energies the crystal can't form from O₂ at 1000 K and 1 bar (−1.10 eV for O), so the growth that needs the least of that gas is taken, whether or not it is the best. The competing phases have Pr only as trivalent, so a real phase with another valence could raise the defect's least cost.", "At a charge of 0 the defect can capture an electron from the conduction-band bottom, which frees 4.30 eV. The atoms then move, by 4.2 amu^½ Å in mass-weighted distance, and give 1.38 eV to phonons, so the emission peaks at 2.92 eV. Of that relaxation, 0.38 eV is the correction for the cell's size, mostly for the ions' polarisation beyond it. The motion and its forces are only those within the cell. By the forces that set off that motion, the phonons' mean energy is 59 meV, and so the Huang–Rhys factor is 23. That makes the band 0.67 eV wide at half its height in the cold, and 0.74 eV at 300 K. The two states' parabolas cross 1.5 eV up, which is the classical barrier to capture without light. Any error in HSE06's gap passes into these energies. Stiff modes rule the phonons' mean energy, so the Huang–Rhys factor is a lower bound. The electron is taken from its band's edge, though by this method it first traps itself in this crystal, by 1.74 eV, which would lower the zero-phonon line by as much. In our tests in GaN, this method's emission peaks were 0.15 to 0.9 eV too low.", "By this method a hole also traps itself in the perfect crystal, by 0.90 eV, so no more than the rest of its depth binds it to the defect.", "With the Fermi level at the valence-band top, the formation energy is 3.17 eV at a charge of +1. By these runs that charge is never stable, and in a larger cell the defect may not keep it.", "With the Fermi level less than 2.24 eV below the conduction-band bottom its energy is below zero, so it would form until it had pushed the Fermi level back.", "HSE06 often makes so wide a gap too narrow, by a few tenths of an eV or, in the widest, by over 2 eV, so levels may lie further from one edge or both than is given, and one just inside the true gap may be missed. The edges' error also passes into the formation energies of charged states, and of those with a shallow or localised carrier."]}, "run_times": {"this_property": ["Our DFT code, r²SCAN single point (24 atoms, 36 k-points): 24 s on 4 vCPUs (AMD EPYC).", "Our DFT code, HSE06 single point (24 atoms, 16 k-points): 1.8 min on 16 vCPUs (AMD EPYC).", "Our DFT code, r²SCAN single point with band energies (24 atoms, 60 k-points, bands at 4 k-points): 10 s on 16 vCPUs (AMD EPYC).", "Our DFT code, r²SCAN DFPT Γ-point phonons, permittivity and Born charges with their ground state (24 atoms, 36 k-points, 4×4×4 k-mesh for the field's response in a reduced basis): 30 min on 16 vCPUs (AMD EPYC).", "pydefect, finite-size charge corrections, 16 runs: 2 to 4 s each on 4 vCPUs (AMD EPYC), summing to 44 s.", "Its runs, timed or not, include those on the perfect crystal, and any on an element, but not those behind its hull of competing phases."]}}